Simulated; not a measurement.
{"formula": "Tl4OBrF", "space_group": "P2_1/m", "property": "relaxed structure and formation energy", "method": {"name": "r²SCAN+rVV10", "program": "our DFT code"}, "notes": ["A learned potential took the relaxation's first steps, and DFT finished it. No distortion of lower symmetry was looked for, except any that an order of spins or orbitals brings, so the crystal may be unstable against one.", "The values with spin–orbit coupling rest on a further run, with no atom moved. All the others leave it out. In our tests on six compounds, our DFT code and VASP differed by 0.01 eV per atom on average in the coupling's effect on the formation energy.", "The hull is built from a list of measured and predicted phases of these elements, in the same method. Most of those were relaxed by a learned potential and then loosely by DFT, which in a few left the potential's cell as it was.", "Without spin–orbit coupling, which lowers free atoms of Tl, Pb, Bi and Po, the cohesive energy is too high.", "A label such as Tl1 counts that element's sites, in the structure's order.", "Our list of phases has no other structure of this formula, so none was compared.", "The gap in r²SCAN+rVV10 is typically 20 to 30% too narrow, by our tests."], "structure": {"cell": {"a": 6.513, "b": 6.953, "c": 8.569, "beta": 103.99}, "sites": [["Tl", "2e", 0.0324, 0.25, 0.4329], ["Tl", "2e", 0.1504, 0.25, 0.8897], ["Tl", "4f", 0.4445, 0.5024, 0.2908], ["O", "2e", 0.3035, 0.25, 0.6627], ["Br", "2e", 0.6827, 0.25, 0.0329], ["F", "2e", 0.8118, 0.25, 0.6323]], "relaxed_in": "r²SCAN+rVV10", "before_relaxation": {"source": "a calculated one from the Alexandria database", "space_group": "P2_1/m", "cell": {"a": 6.727, "b": 7.305, "c": 9.095, "beta": 103.36}, "sites": [["Tl", "2e", 0.051, 0.25, 0.4703], ["Tl", "2e", 0.1683, 0.25, 0.897], ["Tl", "4f", 0.4273, 0.5092, 0.2696], ["O", "2e", 0.3285, 0.25, 0.6779], ["Br", "2e", 0.6988, 0.25, 0.0446], ["F", "2e", 0.8322, 0.25, 0.661]]}}, "values": {"formation_energy_eV_per_atom": -1.039, "energy_above_hull_meV_per_atom": 64, "cohesive_energy_eV_per_atom": 3.13, "band_gap_eV": 1.99, "gap_is_direct": false, "least_direct_gap_eV": 2.26, "density_g_per_cm3": 8.22, "volume_Å3_per_atom": 26.9, "magnetic_order": "none", "formation_energy_with_spin_orbit_eV_per_atom": -0.961, "band_gap_with_spin_orbit_eV": 1.91, "least_direct_gap_with_spin_orbit_eV": 2.11, "dimensions_of_bonding": 3, "is_polar": false, "nearest_neighbours_Å": {"Tl–O": 2.31, "Tl–F": 2.48, "Tl–Br": 3.2}, "neighbours": {"Tl1": "1 O at 2.31 Å, 1 F at 2.48 Å (O–Tl–F 82°) and 1 Br at 3.63 Å [TlOFBr, flat, with angles of 82, 108 and 169°; 2 more F at 3.70 Å]", "Tl2": "1 O at 2.39 Å, 1 F at 2.72 Å (O–Tl–F 76°) and 4 Br (1 at 3.39, 1 at 3.55 and 2 at 3.66 Å)", "Tl3": "1 O at 2.35 Å, 1 F at 2.59 Å (O–Tl–F 86°), 2 Br at 3.20 and 3.47 Å and 3 Tl (1 at 3.44, 1 at 3.48 and 1 at 3.51 Å) [TlOFBr₂, all to one side, with angles of 77 to 156°]", "O": "4 Tl (1 at 2.31, 2 at 2.35 and 1 at 2.39 Å)", "Br": "9 Tl at 3.20 to 3.66 Å", "F": "4 Tl (1 at 2.48, 2 at 2.59 and 1 at 2.72 Å)"}, "lowest_mixture_of_other_formulas": [{"formula": "Tl2O", "space_group": "R-3m", "share_of_atoms": 0.429, "formation_energy_eV_per_atom": -0.68, "structure_is_from": "the Materials Project"}, {"formula": "TlBr", "space_group": "Pm-3m", "share_of_atoms": 0.286, "formation_energy_eV_per_atom": -0.954, "structure_is_from": "the Materials Project"}, {"formula": "TlF", "space_group": "Pbcm", "share_of_atoms": 0.286, "formation_energy_eV_per_atom": -1.889, "structure_is_from": "the Materials Project"}], "energy_above_that_mixture_meV_per_atom": 64}, "notes_on_the_results": {"notes": ["Through its 1 O, 1 Br and 1 F, Tl1 shares an edge with 1 Tl, and corners with 12 Tl (Tl–O/Br/F–Tl 71 to 142°). Through its 1 O, 4 Br and 1 F, Tl2 shares faces with 2 Tl, edges with 9 Tl, and corners with 14 Tl (Tl–Br–Tl 75 to 144°). Through its 1 O, 2 Br and 1 F, Tl3 shares faces with 2 Tl, edges with 3 Tl, and corners with 10 Tl (Tl–Br/O/F–Tl 61 to 142°).", "The crystal's strongest bonds, judged by their lengths, formed layers before its relaxation, and now form a three-dimensional network. A bond that joins them, Tl–Br, has shortened from 4.05 to 3.63 Å.", "The formation energy is relative to hcp Tl, O₂ molecules, solid Br₂ and F₂ molecules.", "No moments survive from a start with parallel spins.", "The band gap is indirect, from the zone-boundary point k = (0, 0, 0.5) to Γ. The least direct gap lies at a point near k = (0.02, 0.07, 0.13). Here k is in the reciprocal axes of the conventional cell."], "on_the_method": {"known_error": "On compounds with a large volume per atom in our tests, it missed measured formation enthalpies by 0.06 eV per atom and volumes by 1.7% on average. Its competing phases and elements may have used any of our builds. Put on one zero, their energies agreed within 0.13 meV per atom in nine of ten, but about one magnetic run in fifty ended in another state."}}, "run_times": {"relaxation_and_ground_state": ["The learned potential PET-MAD, first guess at the structure, which DFT may not use (14 atoms): 14 s on 4 vCPUs (Intel Xeon).", "Our DFT code, r²SCAN+rVV10 single point, 2 runs (14 atoms): 9 s (3×3×3 k-mesh) and 21 s (24 k-points, spin-polarised) on 4 vCPUs (Intel Xeon).", "Our DFT code, r²SCAN+rVV10 relaxation, 2 runs (14 atoms): 12 s (120 k-points, 2 steps) and 17 s (24 k-points, 10 steps) on 16 vCPUs (Intel Xeon).", "Our DFT code, r²SCAN+rVV10 single point with band energies, 3 runs (14 atoms, 24 k-points): from 10 s (bands at 37 k-points) to 16 s (bands at 85 k-points) on 16 vCPUs (Intel Xeon), summing to 36 s.", "Our DFT code, r²SCAN+rVV10+SOC single point with band energies (14 atoms, 3×3×3 k-mesh, bands at 15 k-points): 18 s on 16 vCPUs (Intel Xeon).", "Together these used 25 vCPU-minutes."]}}